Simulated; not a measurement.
{"formula": "LiSrInO3", "space_group": "P2_1/m", "property": "relaxed structure and formation energy", "method": {"name": "r²SCAN", "program": "dft", "known_error": "On oxides and halides in our tests, it missed measured formation enthalpies by 0.07 eV per atom and volumes by 1% on average. Its competing phases and elements may have used any of our builds. Put on one zero, their energies agreed within 0.13 meV per atom in nine of ten, but about one magnetic run in fifty ended in another state."}, "notes": ["A learned potential took the relaxation's first steps, and DFT finished it. No distortion of lower symmetry was looked for, except any that an order of spins or orbitals brings, so the crystal may be unstable against one.", "The hull is built from a list of measured and predicted phases of these elements, in the same method. Most of those were relaxed by a learned potential and then loosely by DFT, which in a few left the potential's cell as it was.", "A label such as O1 counts that element's sites, in the structure's order.", "The formation energy is relative to bcc Li, fcc Sr (ferromagnetic in r²SCAN, unlike the real metal; the moments lower that metal by about 8 meV per Sr atom), tetragonal In and O₂ molecules.", "Our list of phases has no other structure of this formula, so none was compared.", "The gap in r²SCAN is typically 20 to 30% too narrow, by our tests."], "structure": {"cell": {"a": 6.9, "b": 3.321, "c": 7.061, "beta": 104.86}, "sites": [["Li", "2e", 0.0878, 0.25, 0.0921], ["Sr", "2e", 0.1952, 0.25, 0.7363], ["In", "2e", 0.6688, 0.25, 0.6664], ["O", "2e", 0.1217, 0.25, 0.363], ["O", "2e", 0.5517, 0.25, 0.3445], ["O", "2e", 0.8088, 0.25, 0.9758]], "relaxed_in": "r²SCAN", "before_relaxation": {"source": "a calculated one from the Alexandria database", "space_group": "P2_1/m", "cell": {"a": 6.985, "b": 3.369, "c": 7.14, "beta": 104.73}, "sites": [["Li", "2e", 0.089, 0.25, 0.0923], ["Sr", "2e", 0.1949, 0.25, 0.7346], ["In", "2e", 0.6686, 0.25, 0.6663], ["O", "2e", 0.1209, 0.25, 0.364], ["O", "2e", 0.5531, 0.25, 0.344], ["O", "2e", 0.8081, 0.25, 0.977]]}}, "values": {"formation_energy_eV_per_atom": -2.27, "energy_above_hull_meV_per_atom": 29, "cohesive_energy_eV_per_atom": 4.65, "band_gap_eV": 3.33, "gap_is_direct": false, "least_direct_gap_eV": 3.37, "density_g_per_cm3": 5.47, "volume_Å3_per_atom": 13.03, "magnetic_order": "none", "dimensions_of_bonding": 3, "is_polar": false, "nearest_neighbours_Å": {"Li–O": 1.87, "In–O": 2.15, "Sr–O": 2.55}, "neighbours": {"Li": "4 O (1 at 1.87, 1 at 1.89 and 2 at 1.92 Å) [LiO₄ tetrahedron, angles 107 to 120°]", "Sr": "7 O at 2.55 to 2.69 Å [1 more O at 3.50 Å]", "In": "6 O at 2.15 to 2.25 Å [InO₆ octahedron, angles 84 to 99°]", "O1": "1 Li at 1.87 Å, 2 In at 2.25 Å and 3 Sr (1 at 2.55 and 2 at 2.69 Å)", "O2": "3 In (1 at 2.21 and 2 at 2.24 Å) and 2 Sr at 2.58 Å", "O3": "3 Li (1 at 1.89 and 2 at 1.92 Å), 1 In at 2.15 Å and 2 Sr at 2.63 Å"}, "shortest_distances_of_other_pairs_Å": {"Li–Li": 2.26, "Li–In": 2.65, "Li–Sr": 2.8, "In–In": 3.3, "Sr–Sr": 3.32, "Sr–In": 3.43}, "lowest_mixture_of_other_formulas": [{"formula": "SrIn2O4", "space_group": "Pnma", "share_of_atoms": 0.583, "formation_energy_eV_per_atom": -2.242, "structure_is_from": "the Materials Project"}, {"formula": "Li2O", "space_group": "Fm-3m", "share_of_atoms": 0.25, "formation_energy_eV_per_atom": -1.982, "structure_is_from": "the Materials Project"}, {"formula": "SrO", "space_group": "Fm-3m", "share_of_atoms": 0.167, "formation_energy_eV_per_atom": -2.976, "structure_is_from": "the Materials Project"}], "energy_above_that_mixture_meV_per_atom": 29}, "notes_on_the_results": {"notes": ["Through its 4 O, Li shares edges with 2 Li, 3 Sr and 2 In, and corners with 2 Li (Li–O–Li 120°), 3 Sr and 1 In. Through its 7 O, Sr shares faces with 2 Sr, edges with 3 Li, 2 Sr and 4 In, and corners with 3 Li and 6 In. Through its 6 O, In shares edges with 2 Li, 4 Sr and 4 In, and corners with 1 Li and 6 Sr.", "No moments survive from a start with parallel spins.", "The band gap is indirect, from a point near k = (0.24, 0.12, −0.05) to Γ. The least direct gap lies at Γ. Here k is in the reciprocal axes of the conventional cell."]}, "run_times": {"relaxation_and_ground_state": ["The learned potential PET-MAD, first guess at the structure, which DFT may not use (12 atoms): 15 s on 4 vCPUs (AMD EPYC).", "r²SCAN single point, 2 runs (12 atoms): 7 s (60 k-points, spin-polarised) and 23 s (252 k-points) on 4 vCPUs (Intel Xeon).", "r²SCAN relaxation (12 atoms, 60 k-points, 5 steps): 16 s on 4 vCPUs (Intel Xeon).", "r²SCAN single point with band energies (12 atoms, 60 k-points, bands at 136 k-points): 10 s on 16 vCPUs (Intel Xeon).", "r²SCAN single point with band energies (12 atoms, 60 k-points, bands at 35 k-points): 13 s on 4 vCPUs (Intel Xeon).", "Together these used 7.6 vCPU-minutes."]}}